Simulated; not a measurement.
{"formula": "NaBaCe2(CO3)4F", "space_group": "P6_3/mmc", "property": "band gap and magnetic moments under pressure", "method": {"name": "r²SCAN+U (U = 1 eV on Ce), from cells of slightly less and more volume with the shape and atoms relaxed, at 0 K", "program": "dft", "known_error": "In our tests of r²SCAN on nine mostly stiff crystals without moments, the gap's dE/d ln V was on average 1.0 eV from the measured one and its dE/dP 7 meV per GPa, though a soft crystal's error per GPa can be many times that, and those tests say nothing of a magnet's slopes."}, "notes": ["The remaining notes are on the crystal's structure and ground state.", "In our tests on UO₂, CeO₂ and CeF₃, the gap in r²SCAN+U was about 1 to 3 eV too narrow (against the measured gaps in Chen and Kaltsoyannis, J. Phys. Chem. C 126, 11426, 2022; Lukens et al., Chemical Science, 2023; and Itoh et al., Journal of Luminescence, 2009).", "r²SCAN+U can choose the wrong magnetic order, or give one to a crystal that really has none."], "caution": "Some of these results are doubtful; see the notes after them.", "structure": {"cell": {"a": 5.099, "c": 22.933}, "sites": [["Na", "2c", "1/3", "2/3", 0.25], ["Ba", "2a", 0, 0, 0], ["Ce", "4f", "1/3", "2/3", 0.6465], ["C", "4e", 0, 0, 0.1775], ["C", "4f", "1/3", "2/3", 0.0665], ["O", "12k", 0.1452, 0.2904, 0.1763], ["O", "12k", 0.4788, 0.9576, 0.0652], ["F", "2d", "1/3", "2/3", 0.75]], "relaxed_in": "r²SCAN+U (U = 1 eV on Ce)", "starting_structure": "a calculated one from the Materials Project"}, "values": {"gap_slope_with_pressure_meV_per_GPa": -6.4, "gap_slope_with_log_volume_eV": 0.53, "least_direct_gap_slope_with_log_volume_eV": 0.53, "log_moment_slope_with_log_volume": 0.03, "hydrostatic_bulk_modulus_GPa": 82.2}, "ground_state": {"method": "r²SCAN+U", "program": "dft", "energy_above_hull_meV_per_atom": 0, "band_gap_eV": 1.94, "magnetic_order": "ferromagnetic", "kind_of_order_is_decided_in_this_method": false}, "notes_on_the_results": {"notes": ["With 2% less and more volume (steps of 0.02 in ln V), and the shape and atoms relaxed, in the same magnetic order, the pressure changes by +1.73 and −1.56 GPa, which is a bulk modulus of 82.2 GPa. Each 1% of volume changes a by 0.25% and c by 0.49%.", "The r²SCAN+U gap changes by −11 meV when squeezed and by +10 meV when stretched, so dE/d ln V is 0.53 eV and dE/dP is −6.4 meV per GPa.", "The gap stays direct, so the least direct gap has nearly the same slope.", "The integral of the spin density's size, which is 0.10 μB per atom, changes by −0.06% when squeezed and by +0.06% when stretched, so d ln m/d ln V is 0.03. The net moment doesn't change.", "A slope of under 1 eV in the volume is within the method's error, so even its sign is unsure.", "The remaining notes are on the crystal's structure and ground state.", "The magnetic order is undecided, since the lowest states are too close to rank with confidence."]}, "run_times": {"this_property": ["r²SCAN+U relaxation in a fixed cell, 5 runs (42 atoms, 128 k-points, spin-polarised): from 2.6 min (3 steps) to 6.4 min (8 steps) on 16 vCPUs (AMD EPYC), summing to 22 min.", "r²SCAN+U single point with band energies, 3 runs (42 atoms, 128 k-points, bands at 14 k-points, spin-polarised): 69 to 91 s each on 16 vCPUs (AMD EPYC), summing to 4.0 min.", "Together these used 6.9 vCPU-hours."]}}